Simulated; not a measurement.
{"formula": "NaSb", "space_group": "P2_1/c", "property": "the gap and the moments in a hybrid functional", "method": {"name": "a hybrid functional, starting from the crystal as relaxed in r²SCAN+rVV10", "program": "dft", "settings": {"hybrid": "r2SCANh"}, "run_in": "r²SCANh", "as_run": ["The DFT code calculated the crystal as relaxed in r²SCAN+rVV10, with no atom moved, in r²SCANh, which has 10% exact exchange at every range, with the rest of exchange and correlation from r²SCAN."], "in_general": "Bands and any moments are made self-consistent in the hybrid from the ground state's magnetic order, with atoms held and without spin–orbit coupling. The less a crystal screens, the more exact exchange it needs. In our tests against 125 nonmagnetic solids' measured gaps, HSE06 was mostly nearer where PBE0 gave under 5 eV, which averaged 0.5 too wide. PBE0 was nearer above. Beyond 6.5 eV both fell short. The DFT code gives the levels and the moments, and our own scripts find the band edges among them."}, "notes": ["The DFT code calculated the crystal as relaxed in r²SCAN+rVV10, with no atom moved, in r²SCANh, which has 10% exact exchange at every range, with the rest of exchange and correlation from r²SCAN."], "structure": {"cell": {"a": 6.731, "b": 6.299, "c": 12.37, "beta": 117.12}, "sites": [["Na", "4e", 0.23, 0.0999, 0.3263], ["Na", "4e", 0.233, 0.6625, 0.5404], ["Sb", "4e", 0.2911, 0.1617, 0.6036], ["Sb", "4e", 0.3049, 0.598, 0.2966]], "relaxed_in": "r²SCAN+rVV10", "starting_structure": "a measured one from the Crystallography Open Database"}, "values": {"band_gap_by_r²SCANh_in_eV": 1.1}, "notes_on_the_results": {"notes": ["Band gap (r²SCANh): 1.10 eV, indirect, from a point near k = (0.45, 0.39, 0.03) to a point near k = (0.26, 0, −0.06). The least direct gap is 1.28 eV, at a point near k = (0.25, 0, 0.04). r²SCAN+rVV10's own gap is 0.69 eV, and its least direct gap is 0.88 eV. Here k is in the reciprocal axes of the conventional cell."]}, "run_times": {"this_calculation": ["r²SCANh single point (16 atoms, 36 k-points): 12 s on 32 vCPUs (AMD EPYC).", "r²SCANh single point with band energies (16 atoms, 36 k-points, bands at 8 k-points): 50 s on 32 vCPUs (AMD EPYC).", "Together these used 33 vCPU-minutes."]}}